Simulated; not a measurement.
{"formula": "Cs", "space_group": "Fm-3m", "property": "relaxed structure and ground state", "method": {"name": "vdW-DF-cx", "program": "VASP 6.6.1", "in_general": "The crystal is relaxed with density functional theory in VASP, a plane-wave PAW code, using vdW-DF-cx, a nonlocal van der Waals functional, with spin. DFT starts from a learned potential's guess (PET-MAD or PET-OMat) where that lies near the starting structure, and from the starting structure too where the guess goes far. A few collinear magnetic orders are tried wherever a moment survives, and the relaxation keeps the starting symmetry unless such an order lowers it. All this is at 0 K, for perfectly ordered crystals, without zero-point energy, spin–orbit coupling or a Hubbard U. VASP gives the energies, forces and stresses, and our own optimiser moves the atoms and the cell, with the stress corrected for the finite cutoff."}, "structure": {"cell": {"a": 7.619}, "sites": [["Cs", "4a", 0, 0, 0]], "relaxed_in": "vdW-DF-cx", "starting_structure": "a calculated one from the Materials Project", "before_relaxation": {"space_group": "Fm-3m", "cell": {"a": 7.897}, "sites": [["Cs", "4a", 0, 0, 0]]}}, "values": {"volume_Å3_per_atom": 110.57, "density_g_per_cm3": 2.0, "formation_energy_eV_per_atom": -0.003, "band_gap_eV": 0.0, "magnetic_order": "none"}, "notes_on_the_results": {"notes": ["Relaxed Cs: space group Fm-3m, 1 atom in the primitive cell, 110.57 Å³ per atom, 2.00 g/cm³", "Neighbours: Cs has 12 Cs at 5.39 Å [cuboctahedron].", "Formation energy: −0.003 eV per atom, from bcc Cs (space group Im-3m).", "Magnetism: no moments survive from a start with parallel spins.", "Band gap (vdW-DF-cx): none, so it is a metal. The density of states at the Fermi level, averaged over about 0.1 eV, is 1.30 per eV per atom."]}, "run_times": {"this_calculation": ["VASP, vdW-DF-cx single point (1 atom, 4×4×4 k-mesh, spin-polarised, light settings): 36 s on 16 vCPUs (AMD EPYC).", "The learned potential PET-OMat, finite-difference Hessian to precondition DFT's relaxation, 2 runs (1 atom): 9 to 10 s each on 4 vCPUs (AMD EPYC).", "VASP, vdW-DF-cx relaxation, 2 runs (1 atom, 3 steps): 41 s (432 k-points) and 48 s (1,024 k-points) on 16 vCPUs (AMD EPYC).", "VASP, vdW-DF-cx single point with band energies (1 atom, 432 k-points, bands at 45 k-points): 43 s on 16 vCPUs (AMD EPYC).", "Together these used 46 vCPU-minutes."]}}